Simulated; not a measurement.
{"film": "amorphous In–Zn oxide (In:Zn = 1:1)", "defect": "one added H", "series": "Added H atoms in amorphous In–Zn oxide (In:Zn = 1:1), from site to site", "method": "Plane-wave PAW DFT in our DFT code, at the one k-point (¼, ¼, ¼) and at the film's own fixed lattice. r²SCAN found the structures, with the middle of a smooth cutoff at 330 eV in the searches and then at 540 eV. HSE06, DD-PBE0 and HISS are single points at those structures, at 510 eV. DD-PBE0 has 1/ε∞ = 0.248 of exact exchange, by the film's calculated ε∞, and HISS is a double range-separated hybrid. An even number of electrons was relaxed without spin, and then tested for a lower magnetic state in r²SCAN, but in the hybrids only at saddles with a narrow gap. \"HSE06, relaxed\" is no single point, but has each structure converged again in HSE06. At each charge DFT relaxed starting structures about the site, and for a full shell that stayed there a learned potential proposed more. The lowest form at the site was taken, which needn't be the lowest in the cell. Where hops were searched, it then settled, step by step, into any lower minimum that it reaches with its electrons kept, either over less than 0.2 eV or, if that minimum is no hop away, by a way no higher than its lowest hop. Values are for the settled form unless they say otherwise. H was searched throughout one sphere, of radius 3.5 Å about an O, so its forms lie at different places. At +1 it's a hydroxyl. At −1 it was searched as H⁻ on metal, and separately as a hydroxyl beside two electrons that metals trap within 4.2 Å of the H, and a level takes the lower of those in each method unless it says otherwise. That second search mostly began by drawing two metals together as the O between them made way. It had no learned potential, hops or settling, so how fast its form arises is unknown, and charge 0 wasn't started from it. A formation energy has the Fermi level at the conduction edge, counts O from ½O₂ and H from ½H₂ at rest, and has Kumagai and Oba's correction for a charge's images. A level (q/q′) is the Fermi level at which those charges tie. Levels are counted from the same method's conduction edge in the perfect cell, with its atoms at rest, so a negative one is in the gap and a positive one in the band. That edge is at Γ, from a 2×2×2 mesh. Electrons that spread over more than a quarter of the atoms are the band's, and give no value. Atoms' shares and charges, lengths and harmonic wavenumbers are r²SCAN's. A free energy adds the ideal gas and three modes for each atom that comes or goes, and no other change in the film's vibrations or edges. To see whether the glass itself had relaxed, each full shell's form was undone, with any missing O put back in the best of up to 25 holes. A form one hop away wasn't, and may include such a gain. It's the end of one of the lowest few hops, and others may end lower. In, Ga and Zn count as bonded to O within 2.65, 2.35 and 2.5 Å, and to H within 2.45, 2.2 and 2.25. A bond to O is broken or made if it passes that by 0.15 Å on both sides. Coordinates are in Å from the O, the vacant site, the H or the middle of two H.", "film's_making": "The film is modelled by 7 cubic, periodic and stoichiometric cells of 162 atoms, with no surface and no hydrogen of their own. A learned potential cooled each from a melt, at 10 K/ps from 1,900 to 700 K, at no pressure. 5 more of this film's cells were dropped for beginning to crystallise. r²SCAN relaxed the cells to zero pressure, though a cube keeps a shear stress of about 1 GPa, and aged them: it put a vacancy (neutral, and +2) or a proton at each O, or a hydride beside each metal atom, relaxed, undid that and relaxed again, and kept any form that was over 0.04 eV lower with no O–O or metal–metal bond. A wider search can still find lower ones. A sputtered or ALD film isn't made so, and its structure may differ.", "known_errors": "At 34 sites r²SCAN's search was repeated with twice the effort and another seed. Of their 60 forms, 49 kept their energy within 0.05 eV. Seven came out lower, by up to 0.4 eV (about 30% of r²SCAN's gap), and four higher, by up to 0.75. Forms in five compositions were relaxed again in cells eight times as large, in r²SCAN at the lower cutoff and with no new search. Some bare vacancies then gave their electrons to the band, and fell by 0.4 to 1.5 eV (30% of r²SCAN's gap or more), so the small cell can hold forms that a film wouldn't. They were all three neutral ones whose filled level lay within 0.3 eV of the conduction edge, three of 13 from there to 0.7, and seven of nine at +1 within 0.6, but none of 13 deeper forms. With electrons kept at the defect, 39 levels moved by 0.05 eV (root mean square; 4% of that gap), and 81 formation energies by 0.06, but 20 others, in which more than five atoms move over 0.5 Å, by 0.18 (15%). At the same structures, 16 r²SCAN levels differed in VASP by 0.04 eV, and 40 formation energies by 0.07 (root mean squares; 3 and 5% of the gap). From each method's conduction edge, 29 levels lay on average 0.57 eV higher in r²SCAN than in the RPA with G₀W₀'s edge, and 0.40 higher in HSE06 (19 and 14% of G₀W₀'s gap). DD-PBE0's and HISS's differed from the RPA's by 2 and 5% of it (root mean squares), though their gaps are 17% wider. Those tests were made before the hydroxyl was searched at −1. With about twice the starts its energy stayed within 0.05 eV at 17 of 24 sites, fell at six, by up to 0.3 eV (about 25% of r²SCAN's gap), and rose at one, by 0.4. A site then also starts from the whole cell's other minima, which lowered about one in eight, by a median of 0.3 eV and up to 1.2. Others may be missed by as much. In cells eight times as large, 20 forms with two electrons trapped beside one H were relaxed again too. Five of the nine whose filled level lay over r²SCAN's conduction edge or within 0.3 eV of it gave them to the band, but none of 11 deeper ones. With their electrons kept, their levels moved by 0.05 eV (root mean square; 3% of r²SCAN's gap). With the hydroxyl, 13 r²SCAN levels differed in VASP by 0.02 eV (2% of the gap), and 11 lay on average 0.57 eV over the RPA's, HSE06's 0.36 over, DD-PBE0's 0.04 under and HISS's 0.06 over (19, 12, 1 and 2% of G₀W₀'s gap). The correction for images puts its whole charge at the H, which by a model of two point charges lowers its level by about 0.02 eV.", "lab_check": "We found no measured thermodynamic level or formation energy of this defect in an amorphous film, so those and their trends with composition are unchecked. r²SCAN and HSE06 make H a shallow donor in crystalline ZnO, In₂O₃ and β-Ga₂O₃, as H or muonium is observed to be, while DD-PBE0 and HISS put its (+1/−1) level 0.3 eV under β-Ga₂O₃'s conduction edge. In dense amorphous InGaZnO₄ each method makes the lowest H⁺ stabler than the lowest H⁻ up to the conduction edge, in all eight cells, and in HSE06 no neutral atom was stable at any of 58 sites, as measured carriers and muons imply. A hydroxyl beside two trapped electrons, which was searched after that check, is stabler than the cell's lowest H⁺ at the edge in one of them in DD-PBE0 and HISS, and in none in r²SCAN or HSE06. With no bar set, H⁻'s filled level there (at the 50 or so sites where it stood out from the valence band) was on average 27% shallower in HSE06 than a measured state that grows with H but may be OH's, and 3 to 6% deeper in HISS and DD-PBE0. Five of hydrogen's harmonic wavenumbers in crystalline ZnO and In₂O₃ were 5.3% from measured ones in r²SCAN (root mean square, with the stretches' anharmonicity taken out), which just misses our bar of 5%. HSE06's gap of amorphous InGaZnO₄ is 21% under measured ones, and DD-PBE0's and HISS's are 8 to 9% over.", "cell": {"atoms": "In36 Zn36 O90", "side_Å": 12.78, "film's_density_g/cm³": 6.32}, "site": "cell 6, site 116, an O that was chosen at random, apart from its cell's others", "cell's_gap_eV": {"r²SCAN": 0.87, "HSE06": 1.94, "DD-PBE0": 2.61, "HISS": 2.83, "HSE06, relaxed": 2.01}, "calculated_static_permittivity_in_the_correction": 14.6, "charges": [{"charge": "+1", "starting_structures": "57, of which 14 went to another place or bonding", "hydrogen_is": "a hydroxyl", "hydrogen": [{"nearest_O_Å": 0.986, "next_O_Å": 1.68, "between_those_O_Å": 2.66, "nearest_O's_metals": "Zn at 2.18 Å (5 O), In at 2.24 Å (5 O), In at 2.25 Å (5 O)", "Bader_charge_e": 0.59}], "from_the_chosen_site_Å": 0.96, "film's_change": {"furthest_move": "Zn by 0.85 Å", "move_over_0.5_Å": "2 Zn, 2 In and 2 O", "bonds_broken": "1 In–O and 2 Zn–O", "bonds_made": "2 In–O and 1 Zn–O"}, "atoms_within_3.5_Å_xyz": "H 0.00 0.00 0.00; O -0.46 -0.74 -0.47; O 0.68 1.42 0.60; Zn 2.08 0.57 -0.67; Zn -0.08 0.36 2.28; Zn -0.61 0.08 -2.48; In -2.58 -0.14 -0.10; O -2.02 0.23 1.85; In 0.19 -2.73 0.34; O 0.27 -1.73 2.19; O 1.49 0.07 -2.52; O 2.88 -0.68 0.66; O -0.57 2.06 -2.19; In -0.52 3.07 -0.25; O -2.54 -0.63 -2.11", "H's_wavenumbers_cm⁻¹": [3252, 1053, 980], "formation_energy_eV": {"r²SCAN": -0.88, "HSE06": -0.68, "DD-PBE0": -0.39, "HISS": -0.3, "HSE06, relaxed": -0.62}, "of_which_the_images'_correction_in_r²SCAN_eV": 0.08}, {"charge": "0", "searched_without": "any start from the hydroxyl beside trapped electrons, which with one electron may be a form too, and the lowest", "starting_structures": "2, of which 2 gave electrons to the conduction band", "no_form": "r²SCAN found none here, and the hybrids weren't tried."}, {"charge": "−1", "searched_as": "H⁻ on metal", "starting_structures": "45, of which 8 went to another place or bonding and 13 gave electrons to the conduction band", "hydrogen_is": "H on metal", "hydrogen": [{"nearest_O_Å": 2.368, "its_metals": "In at 1.83 Å (5 O), In at 1.85 Å (5 O)", "Bader_charge_e": -0.43}], "from_the_chosen_site_Å": 2.95, "film's_change": {"furthest_move": "O by 0.33 Å"}, "atoms_within_3.5_Å_xyz": "H 0.00 0.00 0.00; In 1.29 1.29 0.07; In -0.41 -1.79 0.27; O -2.28 -0.43 -0.47; O 1.46 0.36 -2.09; O 0.02 1.88 1.80; O 2.52 -0.14 1.14; O -0.22 -1.60 2.37; Zn -0.57 0.27 2.82; O -0.51 -2.30 -1.78; O 1.60 -2.51 -0.10; Zn 1.37 -1.62 -2.11; Zn -2.35 0.76 -1.98; O 0.73 3.22 -0.48; Zn 1.78 -1.44 2.53", "H's_wavenumbers_cm⁻¹": [1762, 790, 628], "highest_filled_Kohn–Sham_level_with_over_8%_on_H,_where_near_or_over_the_valence_edge_eV": {"r²SCAN": -0.79, "HSE06": -1.61, "DD-PBE0": -2.27, "HISS": -2.39, "HSE06, relaxed": -1.64}, "formation_energy_eV": {"r²SCAN": 1.31, "HSE06": 1.18, "DD-PBE0": 0.88, "HISS": 0.78, "HSE06, relaxed": 1.15}, "of_which_the_images'_correction_in_r²SCAN_eV": 0.1, "a_lower_form_one_hop_away": {"hop": "H moves among the metals", "barrier_in_r²SCAN_eV": 0.54, "formation_energy_eV": {"r²SCAN": 0.97, "HSE06": 0.9, "DD-PBE0": 0.6, "HISS": 0.57, "HSE06, relaxed": 0.86}}, "to_add_for_a_free_energy_eV": {"for its H, against 0.05 bar of H₂": {"100 °C": 0.31, "250 °C": 0.43}}}, {"charge": "−1", "searched_as": "a hydroxyl beside two trapped electrons", "starting_structures": "101, of which 75 gave electrons to the conduction band, 12 went to another place or bonding and 4 trapped their charge elsewhere in the film", "hydrogen_is": "a hydroxyl", "hydrogen": [{"nearest_O_Å": 0.985, "next_O_Å": 2.55, "between_those_O_Å": 2.95, "nearest_O's_metals": "Zn at 1.99 Å (4 O), Zn at 2.02 Å (5 O), Zn at 2.08 Å (4 O)", "Bader_charge_e": 0.49}], "trapped_electrons": {"of_the_highest_filled_level": "In with 3 O has 19% (and gains 0.76 e), In with 5 O has 5% (and gains 0.14 e)", "closest_of_those_metals": "In–In at 3.11 Å, against 3.78 in the perfect film"}, "from_the_chosen_site_Å": 3.38, "film's_change": {"furthest_move": "In by 0.68 Å", "move_over_0.5_Å": "1 In, 1 O and 1 Zn", "bonds_broken": "2 In–O and 1 Zn–O", "bonds_made": "1 In–O and 1 Zn–O"}, "atoms_within_3.5_Å_xyz": "H 0.00 0.00 0.00; O 0.59 -0.24 -0.75; In -0.11 0.76 2.09; Zn 0.54 -2.22 -0.36; Zn -0.59 0.36 -2.23; Zn 2.11 1.17 -0.63; O -1.81 1.43 -1.08; Zn -0.48 2.76 -0.52; O -1.37 -2.71 -0.04; O -0.14 2.78 1.40; O 1.09 2.40 -1.75; In -1.30 -2.11 2.01; Zn -3.23 0.31 -0.27; O 1.55 -0.48 2.92; O 2.61 -2.10 -0.25; O 0.70 -2.87 1.65; O -3.02 -0.78 1.34; O 2.81 1.57 1.15; Zn 2.37 -1.80 1.74", "H's_wavenumbers_cm⁻¹": [3244, 896, 787], "trapped_electrons'_Kohn–Sham_level_eV": {"r²SCAN": 0.21, "HSE06": -0.18, "DD-PBE0": -0.79, "HISS": -0.5, "HSE06, relaxed": -0.37}, "formation_energy_eV": {"r²SCAN": 1.32, "HSE06": 1.18, "DD-PBE0": 0.9, "HISS": 1.07, "HSE06, relaxed": 1.1}, "of_which_the_images'_correction_in_r²SCAN_eV": 0.07, "to_add_for_a_free_energy_eV": {"for its H, against 0.05 bar of H₂": {"100 °C": 0.42}}, "relaxed_at_+1,_in_r²SCAN_at_the_lower_cutoff": {"over_the_form_given_at_+1_eV": 0.27, "film's_furthest_atom_from_its_first_place_Å": 0.59}}], "level_(+1/−1)_from_the_conduction_edge_eV": {"r²SCAN": 1.1, "HSE06": 0.93, "DD-PBE0": 0.63, "HISS": 0.54, "HSE06, relaxed": 0.86}, "that_level_with_each_form_at_−1_eV": {"searched as H⁻ on metal": {"r²SCAN": 1.1, "HSE06": 0.93, "DD-PBE0": 0.63, "HISS": 0.54, "HSE06, relaxed": 0.89}, "searched as a hydroxyl beside two trapped electrons": {"r²SCAN": 1.1, "HSE06": 0.93, "DD-PBE0": 0.64, "HISS": 0.69, "HSE06, relaxed": 0.86}}, "that_level_with_the_lower_forms_one_hop_away_eV": {"r²SCAN": 0.93, "HSE06": 0.79, "DD-PBE0": 0.49, "HISS": 0.43, "HSE06, relaxed": 0.74}, "stable_charge_at_the_conduction_edge,_before_any_hop": {"r²SCAN": "+1", "HSE06": "+1", "DD-PBE0": "+1", "HISS": "+1", "HSE06, relaxed": "+1"}, "those_methods_agree_on_it": true, "notes": ["In the second form at −1, in r²SCAN and HSE06, the highest filled level lies over the conduction edge or within 0.3 eV of it, so in a larger cell the band may take its electrons."], "note_on_the_runs": "A run of rough relaxations has up to four, with the time of all and the steps of the longest.", "run_times": ["rough r²SCAN relaxations of a search, in our DFT code, 32 runs (162 to 163 atoms): 43 to 838 s each on 8 vCPUs (AMD EPYC, Intel Xeon).", "relaxations with a learned potential, and not DFT, 2 runs (163 atoms): 7 s each on one shared H100.", "r²SCAN relaxation and single point, in our DFT code, 5 runs (162 to 163 atoms): 140 to 578 s each on 8 vCPUs (AMD EPYC, Intel Xeon).", "single points in HSE06, DD-PBE0, HISS, with the search for lower states, in our DFT code, 3 runs (162 to 163 atoms): 35 to 43 s each on one H200.", "HSE06 relaxation and single point, in our DFT code, 3 runs (162 to 163 atoms): 18 to 20 s each on one H200.", "r²SCAN force constants by finite differences, in our DFT code, 3 runs (163 atoms): 144 to 1,021 s each on 8 vCPUs (AMD EPYC, Intel Xeon).", "the molecule H₂ in each method, in our DFT code (2 atoms): 56 s on one H200.", "rough r²SCAN relaxations of a search, in our DFT code, 28 runs (162 to 163 atoms): 124 to 2,002 s each on 4 vCPUs (AMD EPYC, Intel Xeon).", "single points in HSE06, DD-PBE0, HISS, with the search for lower states, in our DFT code (163 atoms): 57 s on one H100.", "HSE06 relaxation and single point, in our DFT code (163 atoms): 24 s on one H100.", "single points in r²SCAN, HSE06, DD-PBE0, HISS, with the search for lower states, in our DFT code (162 atoms): 113 s on one H200.", "single points in HSE06, with the search for lower states, in our DFT code (162 atoms): 34 s on one H200."]}